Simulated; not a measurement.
{"formula": "La4SnPS2", "space_group": "P2/m", "property": "plasma frequency and Fermi velocity", "method": {"name": "r²SCAN+rVV10", "program": "The DFT code and BoltzTraP2 26.3.1", "known_error": "In our tests on 28 metals, its plasma frequencies missed the measured ones by 13% in the median and were mostly too high, most of all in the magnets Fe and FeSn, at 1.7 and 2.6 times the measured."}, "notes": ["BoltzTraP2 interpolated the bands from 660 irreducible k-points. The sums over the Fermi surface are at 300 K, without spin–orbit coupling. The plasma frequency is Drude's, unscreened. All electrons are taken to have one mean free path λ, which isn't calculated. Correlations that make electrons heavier are left out."], "values": {"plasma_frequency_eV": 3.05, "rms_fermi_velocity_1e5_m_per_s": 5.52, "resistivity_times_mean_free_path_1e-16_ohm_m2": 29.7, "lowest_plasma_frequency_eV": 3.0, "highest_plasma_frequency_eV": 3.14, "resistivity_times_mean_free_path_along_best_axis_1e-16_ohm_m2": 29.1, "resistivity_times_mean_free_path_along_worst_axis_1e-16_ohm_m2": 30.4}, "structure": {"cell": {"a": 7.434, "b": 4.329, "c": 7.517, "beta": 109.74}, "sites": [["La", "2m", 0.2502, 0, 0.7411], ["La", "2n", 0.2593, 0.5, 0.2625], ["Sn", "1a", 0, 0, 0], ["P", "1f", 0, 0.5, 0.5], ["S", "1e", 0.5, 0.5, 0], ["S", "1g", 0.5, 0, 0.5]], "relaxed_in": "r²SCAN+rVV10", "starting_structure": "a calculated one from the Alexandria database"}, "ground_state": {"method": "r²SCAN+rVV10", "program": "dft", "energy_above_hull_meV_per_atom": 75, "magnetic_order": "none"}, "notes_on_the_results": {"notes": ["The plasma frequency is 3.14 eV at 15° from a, 3.02 at 15° from the normal to the ab plane and 3.00 along b, with a root mean square of 3.05. On their own k-mesh, these sums have 0.33 states per eV and atom at the Fermi level.", "The resistivity times λ is 29.1 × 10⁻¹⁶ Ω m² along b, 29.7 at 12° from [101] and 30.4 at 11° from [10−1], with a harmonic mean of 29.7."]}, "run_times": {"this_property": ["r²SCAN+rVV10 single point with band energies, 5 runs (8 atoms, 224 k-points): from 11 s (bands at 100 k-points) to 30 s (bands at 320 k-points) on 16 vCPUs, summing to 93 s.", "BoltzTraP2, band interpolation and Boltzmann transport, 3 runs (8 atoms, 3 bands): from 3 s (100 irreducible k-points) to 3 s (660 irreducible k-points) on 4 vCPUs (AMD EPYC), summing to 9 s.", "Together these used 25 vCPU-minutes."]}}